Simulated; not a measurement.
{"formula": "Ca3Mg5Si8O24", "space_group": "P1", "property": "band gap under pressure", "method": {"name": "r²SCAN, from cells of slightly less and more volume with the shape and atoms relaxed, at 0 K", "program": "dft", "known_error": "In our tests of r²SCAN on nine mostly stiff crystals without moments, the gap's dE/d ln V was on average 1.0 eV from the measured one and its dE/dP 7 meV per GPa, though a soft crystal's error per GPa can be many times that."}, "notes": ["The remaining notes are on the crystal's structure and ground state.", "The gap in r²SCAN is typically 20 to 30% too narrow, by our tests."], "structure": {"cell": {"a": 5.255, "b": 6.596, "c": 13.125, "alpha": 90.36, "beta": 100.84, "gamma": 102.18}, "sites": [["Ca", "1a", 0, 0, 0], ["Ca", "1a", 0.2029, 0.396, 0.7029], ["Ca", "1a", 0.5051, 0.9951, 0.5027], ["Mg", "1a", 0.3101, 0.6069, 0.3027], ["Mg", "1a", 0.3942, 0.7872, 0.8988], ["Mg", "1a", 0.7275, 0.4433, 0.2218], ["Mg", "1a", 0.8037, 0.6051, 0.8077], ["Mg", "1a", 0.9042, 0.795, 0.3968], ["Si", "1a", 0.0453, 0.4956, 0.0437], ["Si", "1a", 0.14, 0.8887, 0.6613], ["Si", "1a", 0.2507, 0.0821, 0.2498], ["Si", "1a", 0.4592, 0.3154, 0.9495], ["Si", "1a", 0.5623, 0.5049, 0.5402], ["Si", "1a", 0.6521, 0.8941, 0.1589], ["Si", "1a", 0.7329, 0.0763, 0.7542], ["Si", "1a", 0.968, 0.3162, 0.4473], ["O", "1a", 0.0549, 0.5661, 0.1619], ["O", "1a", 0.0579, 0.6678, 0.9576], ["O", "1a", 0.1139, 0.8055, 0.5447], ["O", "1a", 0.1394, 0.724, 0.7503], ["O", "1a", 0.2394, 0.91, 0.3367], ["O", "1a", 0.2721, 0.3289, 0.5154], ["O", "1a", 0.2771, 0.3613, 0.0363], ["O", "1a", 0.3285, 0.0842, 0.9046], ["O", "1a", 0.4014, 0.3174, 0.2841], ["O", "1a", 0.4103, 0.0166, 0.1612], ["O", "1a", 0.4307, 0.0643, 0.683], ["O", "1a", 0.4685, 0.4935, 0.8664], ["O", "1a", 0.5625, 0.6681, 0.4502], ["O", "1a", 0.5871, 0.5876, 0.6562], ["O", "1a", 0.6243, 0.8076, 0.0436], ["O", "1a", 0.6482, 0.7238, 0.2472], ["O", "1a", 0.7256, 0.8983, 0.8363], ["O", "1a", 0.7607, 0.3194, 0.0158], ["O", "1a", 0.789, 0.3646, 0.5343], ["O", "1a", 0.8382, 0.0837, 0.4072], ["O", "1a", 0.8616, 0.3096, 0.7944], ["O", "1a", 0.914, 0.0304, 0.6663], ["O", "1a", 0.9418, 0.0685, 0.1851], ["O", "1a", 0.976, 0.4917, 0.3625]], "relaxed_in": "r²SCAN", "starting_structure": "a calculated one from the Materials Project"}, "values": {"gap_slope_with_pressure_meV_per_GPa": 60.4, "gap_slope_with_log_volume_eV": -6.2, "least_direct_gap_slope_with_log_volume_eV": null, "hydrostatic_bulk_modulus_GPa": 103}, "ground_state": {"method": "r²SCAN", "program": "dft", "energy_above_hull_meV_per_atom": 9, "band_gap_eV": 5.72, "magnetic_order": "none"}, "notes_on_the_results": {"notes": ["With 2% less and more volume (steps of 0.02 in ln V), and the shape and atoms relaxed, the pressure changes by +2.17 and −1.93 GPa, which is a bulk modulus of 103 GPa. Each 1% of volume changes a by 0.37%, b by 0.38% and c by 0.25%, and the angles too.", "The r²SCAN gap changes by +126 meV when squeezed and by −122 meV when stretched, so dE/d ln V is −6.20 eV and dE/dP is 60.4 meV per GPa.", "The least direct gap is given no slope, since the cell folds the bands of a smaller one."]}, "run_times": {"this_property": ["r²SCAN relaxation in a fixed cell, 9 runs (40 atoms, 96 k-points): from 80 s (4 steps) to 2.1 min (6 steps) on 16 vCPUs (AMD EPYC), summing to 16 min.", "r²SCAN single point with band energies, 3 runs (40 atoms, 24 k-points, bands at 68 k-points): 31 to 41 s each on 16 vCPUs (AMD EPYC), summing to 1.9 min.", "Together these used 4.8 vCPU-hours."]}}